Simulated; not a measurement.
{"series": "Capture at the levels of Mg_Hf–H_i in monoclinic HfO₂", "what_changes": "the charge", "about": "These values are gathered from the members' own records, and the series may have further members that aren't given here. A pair of members is compared in the methods that have both. The methods disagree on it if two put it in opposite orders, each by more than any stated margin, and it's otherwise too close to tell if one is within that margin. Signs are counted likewise. A percentage is null where the mean size is within the margin. Agreement between methods doesn't show that they're right.", "quantities": [{"quantity": "the level above the valence band, in eV", "methods_and_checks": ["DFT, in supercells of 120 to 224 sites, with the screened hybrid HSE06, r²SCAN with 1/ε∞ of exact exchange (DD-r²SCAN), the middle-range hybrid HISS and plain r²SCAN. Each has its own band edges and its own curves, along the line between the two charges' minima. A small v is a vacancy. HSE06's levels passed their lab check, missing 55 measured ones, mostly in Si, Ge and GaN, by 0.13 eV on average (10% of the gap), while HISS's and r²SCAN's failed it. HSE06's differences within a host missed by 0.14 eV, nearly their own mean size, its only three in oxides were about 0.4 eV too shallow, and no gate oxide or silicon nitride was checked."], "members": [{"member": "(+1/0)", "note": "0 is never the stable charge. Its own record has further notes.", "HSE06": 1.44, "DD-r²SCAN": 1.65, "HISS": 1.95}, {"member": "(0/-1)", "note": "0 is never the stable charge.", "HSE06": 0.72, "DD-r²SCAN": 1.18, "HISS": 1.22, "r²SCAN": 0.08}]}, {"quantity": "the mean of the two charges' relaxation energies, in eV", "methods_and_checks": ["DFT, in supercells of 120 to 224 sites, with the screened hybrid HSE06, r²SCAN with 1/ε∞ of exact exchange (DD-r²SCAN), the middle-range hybrid HISS and plain r²SCAN. Each has its own band edges and its own curves, along the line between the two charges' minima. A small v is a vacancy. These missed their lab check: 20 in HSE06, mostly in GaN, were too large by 0.17 eV on average (53% of their mean), as an offset and not a factor, though changes within a host were good to 28%."], "members": [{"member": "(+1/0)", "note": "0 is never the stable charge. Its own record has further notes. HSE06's, DD-r²SCAN's, HISS's and r²SCAN's rest on an extended curve. In HSE06 and DD-r²SCAN the relaxation energy of Mg_Hf–H_i(+1) is from a calculated point that the curves leave out, where the carrier has partly spread.", "HSE06": 3.38, "DD-r²SCAN": 3.56, "HISS": 4.15}, {"member": "(0/-1)", "note": "0 is never the stable charge. HSE06's, DD-r²SCAN's, HISS's and r²SCAN's rest on an extended curve.", "HSE06": 1.47, "DD-r²SCAN": 1.47, "HISS": 1.61}]}, {"quantity": "the classical barrier to capturing an electron, in eV, where the level is in the gap and the curves give one under 2.5", "methods_and_checks": ["DFT, in supercells of 120 to 224 sites, with the screened hybrid HSE06, r²SCAN with 1/ε∞ of exact exchange (DD-r²SCAN), the middle-range hybrid HISS and plain r²SCAN. Each has its own band edges and its own curves, along the line between the two charges' minima. A small v is a vacancy. These missed their lab check: half of 16 in HSE06 were 0.12 to 2.3 eV where the measured activation energy is under 0.09, so a high one doesn't show that the real capture is slow."], "members": [{"member": "(+1/0)", "note": "0 is never the stable charge. Its own record has further notes. HSE06's, HISS's and r²SCAN's rest on an extended curve.", "HSE06": 0.0, "HISS": 0.0, "r²SCAN": 0.01}, {"member": "(0/-1)", "note": "0 is never the stable charge."}]}, {"quantity": "the classical barrier to capturing a hole, in eV, where the level is in the gap and the curves give one under 2.5", "methods_and_checks": ["DFT, in supercells of 120 to 224 sites, with the screened hybrid HSE06, r²SCAN with 1/ε∞ of exact exchange (DD-r²SCAN), the middle-range hybrid HISS and plain r²SCAN. Each has its own band edges and its own curves, along the line between the two charges' minima. A small v is a vacancy. These missed their lab check: half of 16 in HSE06 were 0.12 to 2.3 eV where the measured activation energy is under 0.09, so a high one doesn't show that the real capture is slow."], "members": [{"member": "(+1/0)", "note": "0 is never the stable charge. Its own record has further notes. r²SCAN's rests on an extended curve."}, {"member": "(0/-1)", "note": "0 is never the stable charge. HSE06's, DD-r²SCAN's, HISS's and r²SCAN's rest on an extended curve.", "HSE06": 0.07, "DD-r²SCAN": 0.0, "HISS": 0.02}]}]}